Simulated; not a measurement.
{"fragment": "Al(CH3)3I", "formula": "AlC3H9I", "face": "θ-CuAl₂(101)", "about": "Part of a network of reactions for the thermal atomic layer deposition of CuAl2 on itself. The slab was cut from the crystal at rev-vdW-DF2's lattice (a = 6.044, c = 4.870 Å), and is 6.3 Å thick, with its lowest 42% of atoms held and Al and Cu outermost. In rev-vdW-DF2 its surface energy is 20% above that of the lowest face that was tried, (001), at chemical potentials midway between those of the film's equilibria with its two neighbouring solids. In rev-vdW-DF2's tests of this slab with Cl, CO and an adatom, a finer k-mesh than the energies' moved an energy of adsorption by up to 0.03 eV (2.5%), a wider cell (where the site was the same) by 0.01 eV (1.1%), and more held layers by 0.11 eV (10.4%), where the percentages are of those energies' mean size. By rev-vdW-DF2's static energies this ending would take up more Al even at the film's Al-poor limit, so a lone fragment here binds to a face that would probably be partly covered. The film is taken to be this form of the crystal, though it may grow in another, or be amorphous.", "method": "Plane-wave PAW DFT. rev-vdW-DF2 made the structures and vibrations, from starts that learned potentials proposed, and r²SCAN+rVV10, optB88-vdW and RPBE are single points on those structures. optB88-vdW is close kin to rev-vdW-DF2, so their agreement shows little, and RPBE has no dispersion, so it binds large fragments too weakly. A star marks what is adsorbed. Each fragment is alone in its cell on a clean face, where a film that grows is crowded and rough. Energies are electronic, with no zero-point energy unless they say so. The slab is Al48Cu24, with its lowest 30 atoms held, in a cell of 1.41 nm² by 25 Å, with a dipole correction. Its k-mesh is 2×2 shifted for structures and 3×3 shifted for energies, which are extrapolated from a Gaussian smearing of 0.2 eV. Each energy had a search for lower electronic states. rev-vdW-DF2's also tested for a magnet, and the other methods have spin only where it found one. Free molecules and solids were relaxed in rev-vdW-DF2 too, in cells and meshes of their own, and each method has one cutoff for them and the slab. Atoms count as bonded within 1.22 times the sum of their covalent radii plus 0.1 Å, and hollows of different stacking aren't told apart. Wavenumbers are with the slab held still, so by the reduced mass the stretch of a bond to one of its atoms is too low, by up to about half where that atom is much the lighter.", "search": "The learned potential PET-MAD relaxed 112 starts, which were made by docking it at random sites. It then tried 96 changes to the lowest. Another learned potential relaxed 144 more starts. DFT relaxed 5 of the proposed structures.", "known_errors": ["Against 9 binding energies of H, O and small molecules on Ru, Rh and Ir, derived from measurements, the mean absolute error was 0.33 eV (29% of the mean size) in rev-vdW-DF2, 0.49 (43%) in r²SCAN+rVV10, 0.33 (29%) in optB88-vdW and 0.29 (25%) in RPBE. In rev-vdW-DF2, all of them were too strong. RPBE's error is mostly that of NH₃ and two alkanes, which it binds too weakly or not at all. In rev-vdW-DF2, 7 differences between them of over 0.2 eV (0.61 on average) were 25% off, and 100% had the right sign. So rev-vdW-DF2 missed our pass mark (0.2 eV and 25%, with differences under 50% off and 85% right in sign). Trends between faces are barely tested. No measured case had a halogen, a precursor or a large ligand, or was on Mo or a compound.", "In all 26 whole reactions that were checked against tabulated enthalpies (of metal halides, carbonyls and RuO₄), all four methods put the way from the gaseous precursor to the film too far uphill, by a mean 1.6 to 1.9 eV a molecule (47% to 57% of the mean size). Their spread doesn't show this error, and how it's shared among the steps is unknown.", "A random 75 early fragments were searched again, about three times as hard and from another seed. In rev-vdW-DF2 that found a state over 0.1 eV lower (3% of a mean formation energy) in 6 of them, by at most 0.8 eV. The larger ones among them had had about 50 to 65 starts on PET-MAD, where later ones have 112."], "first_starts_that_became_something_else_on_PET-MAD": {"Al(CH3)2* + CH3* + I*": 23, "Al(CH3)2I* + CH3*": 23, "Al(CH3)3* + I*": 9, "Al(CH3)I* + 2 CH3*": 2, "others": 2}, "formation_energy_eV": {"reaction": "Al(solid) + 3 CH4(g) + HI(g) → Al(CH3)3I* + 2 H2(g)", "rev-vdW-DF2": -0.21, "r²SCAN+rVV10": -0.28, "optB88-vdW": -0.53, "RPBE": 0.9, "range": "1.43 eV, 298% of their mean size (0.32 eV without RPBE)", "signs": "differ, but only by RPBE's"}, "in_rev-vdW-DF2": {"bonded": "I to 1 Al and 1 Cu", "bonds_to_the_slab_Å": {"I14–Al(s)": [2.71], "I14–Cu(s)": [2.87]}, "own_bonds_Å": {"Al1–C2": 1.97, "Al1–C6": 2.01, "Al1–C10": 1.97, "Al1–I14": 2.97}, "bader_charge_e": -0.67, "bader_charges_e": {"Al1": 2.24, "C2": -0.71, "C6": -0.7, "C10": -0.72, "I14": -0.63}, "work_function_eV": {"clean": 4.6, "with_it": 4.64}, "d_band_centre_of_the_bonded_atoms_when_clean_eV": -3.3, "largest_move_of_a_slab_atom_Å": 0.21, "wavenumbers_cm-1": "18 25 42 46 57 82 94 102 106 109 121 157 172 181 205 492 570 581 587 633 649 711 727 763 1026 1179 1183 1362 1389 1393 1400 1403 1408 2861 2910 2923 2963 2972 2989 2994 3008 3020", "poses_and_their_eV_above_it_on_the_structures_mesh": [["I to 1 Al and 1 Cu", 0.0], ["C to 1 Al; I to 1 Al and 1 Cu", 0.03]], "structure_Å": "Al1 0.00 0.00 3.70; C2 0.91 -0.49 5.38; H3 1.39 0.38 5.86; H4 1.68 -1.26 5.23; H5 0.18 -0.90 6.10; C6 -0.50 -1.48 2.44; H7 0.07 -2.41 2.56; H8 -0.29 -1.05 1.44; H9 -1.58 -1.68 2.55; C10 -1.09 1.63 3.53; H11 -2.08 1.48 3.99; H12 -1.27 1.92 2.48; H13 -0.63 2.50 4.03; I14 2.42 0.84 2.20; Cu(s) 2.73 -0.58 -0.28; Al(s) 1.31 1.73 -0.11"}, "run_times": ["a search for a fragment's poses with the learned potential PET-MAD (86 atoms): 1,007 s on 16 vCPUs (Intel Xeon).", "relaxations with a learned potential, and not DFT (86 atoms): 24 s on one shared H100.", "rev-vdW-DF2 relaxation of a slab, 6 runs (72 to 86 atoms): 53 to 615 s each on 16 vCPUs (AMD EPYC, Intel Xeon).", "rev-vdW-DF2 single point on a slab, with a search for lower electronic states, 4 runs (72 to 86 atoms): 18 to 295 s each on 16 vCPUs (AMD EPYC, Intel Xeon).", "r²SCAN+rVV10 single point on a slab, with a search for lower electronic states, 2 runs (72 to 86 atoms): 278 to 322 s each on 16 vCPUs (Intel Xeon).", "optB88-vdW single point on a slab, with a search for lower electronic states, 2 runs (72 to 86 atoms): 32 to 109 s each on 16 vCPUs (Intel Xeon).", "RPBE single point on a slab, with a search for lower electronic states, 2 runs (72 to 86 atoms): 27 to 53 s each on 16 vCPUs (AMD EPYC).", "rev-vdW-DF2 force constants of an adsorbate by finite differences in the DFT code, 3 runs (86 atoms): 277 to 1,094 s each on 16 vCPUs (AMD EPYC, Intel Xeon)."]}